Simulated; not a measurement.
{"formula": "NdCoB5O10", "space_group": "P2_1/c", "property": "magnetic ground state among collinear orders", "method": {"name": "r²SCAN+U (U = 2.3 eV on Co)", "program": "our DFT code", "known_error": "On oxides and halides with a U in our tests, it told rightly whether a magnet has a net moment or is an antiferromagnet in 158 of 184, missed measured ordered moments by 0.3 μB on average, and gave an order to 10 of 11 that really have none. Its competing phases and elements may have used any of our builds. Put on one zero, their energies agreed within 0.13 meV per atom in nine of ten, but about one magnetic run in fifty ended in another state."}, "notes": ["The moments are spins alone, and a site's is that within a sphere whose radius is about 0.4 of its atom's shortest bond.", "A label such as O9 counts that element's sites, in the structure's order.", "Nd is calculated as trivalent, with its 4f electrons held in the core, so their moment and levels are left out. Its PAW file is pslibrary's, regenerated with an added f projector that was set by agreement with VASP.", "In our tests on oxides, the gap in r²SCAN with a U missed measured ones by 0.5 eV on average, and was about as often too wide as too narrow."], "caution": "Some of these results are doubtful; see the notes after them.", "values": {"magnetic_order_without_4f_moments": "ferromagnetic", "kind_of_order_is_decided_in_this_method": false, "net_moment_without_4f_moments_μB_per_formula_unit": 3.0, "magnetisation_without_4f_moments_T": 0.22, "site_moments_without_4f_moments_μB": {"Co": 2.63, "O9": 0.05}, "list_of_orders": [{"order": "spins opposed in none of the Co–Co pairs at 3.18 Å, none at 5.12 Å, all at 7.02 Å and all at 7.49 Å", "energy_meV_per_magnetic_atom": 0.0}, {"order": "parallel spins", "energy_meV_per_magnetic_atom": 0}, {"order": "spins opposed in none of the Co–Co pairs at 3.18 Å, half at 5.12 Å, half at 7.02 Å and all at 7.49 Å", "energy_meV_per_magnetic_atom": 0.0}, {"order": "spins opposed in none of the Co–Co pairs at 3.18 Å, half at 5.12 Å, half at 7.02 Å and none at 7.49 Å", "energy_meV_per_magnetic_atom": 0.0}, {"order": "spins opposed in all of the Co–Co pairs at 3.18 Å, half at 5.12 Å, half at 7.02 Å and all at 7.49 Å", "energy_meV_per_magnetic_atom": 2.1}]}, "structure": {"cell": {"a": 8.695, "b": 7.618, "c": 12.52, "beta": 131.05}, "sites": [["Nd", "4e", 0.0532, 0.1865, 0.235], ["Co", "4e", 0.4741, 0.59, 0.8742], ["B", "4e", 0.0929, 0.6724, 0.6089], ["B", "4e", 0.1562, 0.5944, 0.0039], ["B", "4e", 0.2702, 0.0339, 0.052], ["B", "4e", 0.353, 0.5807, 0.2649], ["B", "4e", 0.4853, 0.185, 0.9144], ["O", "4e", 0.0293, 0.7221, 0.989], ["O", "4e", 0.0867, 0.1076, 0.9141], ["O", "4e", 0.118, 0.5418, 0.8862], ["O", "4e", 0.2125, 0.719, 0.2395], ["O", "4e", 0.2269, 0.5219, 0.6435], ["O", "4e", 0.3189, 0.5346, 0.1357], ["O", "4e", 0.3224, 0.0822, 0.8113], ["O", "4e", 0.3199, 0.6264, 0.5093], ["O", "4e", 0.4332, 0.1535, 0.4306], ["O", "4e", 0.4426, 0.1519, 0.1291]], "relaxed_in": "r²SCAN+U (U = 2.3 eV on Co)", "starting_structure": "a measured one from the Crystallography Open Database"}, "ground_state": {"method": "r²SCAN+U", "program": "our DFT code", "energy_above_hull_meV_per_atom": 0}, "notes_on_the_results": {"notes": ["By their coarse meshes of k-points, the list's energies can be several meV off.", "The magnetic order is undecided, since the lowest states are too close to rank with confidence. One of them has opposed spins and no net moment, and the values are for another.", "This is the lowest state found from 15 collinear starts. The list's distances and energies, per Co, are from rougher runs with fewer k-points, on the structure relaxed from parallel spins. In the rougher runs, an opposed order at +2.1 meV per Co has a gap in r²SCAN+U that is 0.07 eV wider than parallel spins'. The list leaves out further states, from 0.0 up.", "The electrons with a U may settle in several states, and this is the lowest that a search found in this cell."]}}